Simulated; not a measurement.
{"formula": "LiRhS4", "space_group": "P2_1/c", "property": "band gap", "method": {"name": "HSE06, without phonons or spin–orbit coupling, but for the values that name the coupling", "program": "dft", "known_error": "In our tests on 13 compounds of Ru, Rh or Os without moments, to which it gave under 2.3 eV, HSE06's gap was always wider than the measured one, by 0.35 eV on average."}, "notes": ["The change that spin–orbit coupling makes to the gap is from HSE06 made self-consistent with it.", "Coordinates of k are in the reciprocal axes of the conventional cell."], "caution": "The crystal's structure or ground state is in some doubt; see the notes after the results.", "structure": {"cell": {"a": 5.87, "b": 5.723, "c": 5.751, "beta": 91.01}, "sites": [["Li", "2a", 0, 0, 0], ["Rh", "2d", 0.5, 0, 0.5], ["S", "4e", 0.1117, 0.0949, 0.3987], ["S", "4e", 0.4047, 0.6108, 0.3873]], "relaxed_in": "r²SCAN", "starting_structure": "a guess, made by putting other elements into another crystal's structure, and relaxing or resizing it with learned potentials"}, "values": {"band_gap_eV": 0.52, "gap_type": "indirect", "valence_top_at": "Γ", "conduction_bottom_at": "zone-boundary point k = (0.5, 0.5, −0.5)", "least_direct_gap_eV": 1.41, "least_direct_gap_at": "zone-boundary point k = (0.5, 0, 0)", "band_gap_with_spin_orbit_eV": 0.52, "least_direct_gap_with_spin_orbit_eV": 1.42}, "ground_state": {"method": "r²SCAN", "program": "dft", "energy_above_hull_meV_per_atom": 0, "band_gap_eV": 0.0, "magnetic_order": "none"}, "notes_on_the_results": {"notes": ["The structure was relaxed as a metal's, since r²SCAN leaves it no gap.", "The remaining notes are on the crystal's structure and ground state.", "The ground state's bands, in r²SCAN, touch or overlap only slightly, and that functional can close a real gap."]}, "run_times": {"this_property": ["HSE06 single point with band energies, 2 runs (12 atoms, bands at 6 k-points): 34 s (54 k-points) and 39 s (90 k-points) on 16 vCPUs (Intel Xeon).", "HSE06 single point, 2 runs (12 atoms): 11 s (54 k-points) and 24 s (90 k-points) on 16 vCPUs (Intel Xeon).", "r²SCAN+SOC single point with band energies (12 atoms, 128 k-points, with a search for the band edges over many further k-points): 15 s on 16 vCPUs (Intel Xeon).", "HSE06+SOC single point with band energies (12 atoms, 54 k-points, bands at 1 k-point): 2.0 min on 16 vCPUs (Intel Xeon).", "Together these used 65 vCPU-minutes."]}}